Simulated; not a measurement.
{"formula": "CaIn2O4", "space_group": "Fd-3m", "property": "large polarons", "method": {"name": "r²SCAN, by Fröhlich's model and Feynman's solution of it, from the band masses, the Born charges and the vibrations at Γ", "program": "dft", "known_error": "In our tests on six simple semiconductors and halides, the electrons' coupling lay within 20% of the value that follows from measurements in five (listed by Devreese, arXiv:cond-mat/0004497) and was half of it in CuCl (whose measured phonon we took from memory), and holes, edges of d or f bands and compounds of Pb, Bi or Po weren't tested."}, "notes": ["Spin–orbit coupling is left out. Where an edge is made of the levels of In, other than s levels, it can change that carrier's mass severalfold, and the other values change with the mass.", "Masses are in electron masses, at the polar phonons' energy from each band edge, and α is the Fröhlich coupling. The model leaves out short-range forces, which can trap a carrier whatever its α.", "The remaining notes are on the crystal's structure and ground state.", "The gap in r²SCAN is typically 20 to 30% too narrow, by our tests."], "caution": "The crystal's structure or ground state is in some doubt; see the notes after the results.", "structure": {"origin_choice": 2, "cell": {"a": 9.28}, "sites": [["Ca", "8a", 0.125, 0.125, 0.125], ["In", "16d", 0.5, 0.5, 0.5], ["O", "32e", 0.264, 0.264, 0.264]], "relaxed_in": "r²SCAN", "starting_structure": "a calculated one from the Materials Project"}, "values": {"electron_frohlich_coupling": 1.29, "electron_polaron_binding_meV": 90, "electron_polaron_mass_m_e": 0.41, "hole_frohlich_coupling": null, "hole_polaron_binding_meV": null, "hole_polaron_mass_m_e": null, "mean_longitudinal_polar_phonon_meV": 69}, "ground_state": {"method": "r²SCAN", "program": "dft", "energy_above_hull_meV_per_atom": 16, "magnetic_order": "none"}, "notes_on_the_results": {"notes": ["ε∞ is 3.71 and ε₀ is 9.30, and 1/ε∞ − 1/ε₀, as a mean over directions, is 0.162. The longitudinal polar modes that screen most lie between 54 and 73 meV.", "Electrons, at Γ: the conductivity mass is 0.32, and α uses ⟨√m⟩² = 0.32. Summed over the polar modes, α is 1.29, and with a mean phonon of 69 meV the length √(ħ/2mω) is 13.2 Å. The polaron is bound by 90.2 meV, and its mass is 0.41.", "Holes, at Γ: the conductivity mass is 3.4, and α uses ⟨√m⟩² = 3.5, over 3 bands. Summed over the polar modes, α is 4.24, and with a mean phonon of 69 meV the length √(ħ/2mω) is 4.0 Å. The polaron is bound by 310 meV, and its mass is 9.7. The bands' mixing, which is left out, would make the polaron heavier. By direction and band, the masses run from about 1.4 to 12 or more, so one mass stands for them only roughly. So heavy a carrier, with so short a length, may really be a small polaron, which this model doesn't describe. Many carriers would lie further from the edge than the band was followed, so the conductivity mass and the polaron's mass are rough. The band is no ellipsoid, and by a rough estimate its warping could change the polaron's mass by over a fifth. None of these numbers for the holes counts as a value, since in r²SCAN another valley at L, or a flat stretch of the band, lies within 0.05 eV of their edge, and the model leaves that out.", "Each band within 0.12 eV of an edge is calculated out to 0.4 Å⁻¹ from it, and interpolated smoothly between the calculated directions. The conductivity mass is from the carriers' mean squared speed in those bands, by Boltzmann's weights. Their kT is set to two fifths of the phonons' energy, so that a parabolic band's current would be carried at that energy.", "For the coupling and the range of masses, a band is taken as a parabola in each direction, which understates α and the polaron's mass where it flattens further out. Where it doesn't reach the phonons' energy, the parabola is fitted where it comes nearest to that, and is rough. In the coupling, a split-off band counts by its Boltzmann factor at 300 K, or is left out if it's over 0.04 eV away and flat in some direction. A polaron's mass is the conductivity mass times the factor that Feynman's whole solution gives for the ellipsoid that best fits its band.", "The remaining notes are on the crystal's structure and ground state.", "The crystal lies 16 meV per atom above another structure of this formula, one built by analogy with a form of SrIn₂O₄, in space group Pnma."]}, "run_times": {"this_property": ["r²SCAN DFPT Γ-point phonons, permittivity and Born charges with their ground state (14 atoms, 4×4×4 k-mesh, 4×4×4 k-mesh for the density and further k-points of its own for the field's response): 55 s on 4 vCPUs (Intel Xeon 6975P-C).", "r²SCAN single point with band energies, 4 runs (14 atoms, 4×4×4 k-mesh): from 7 s (bands at 10 k-points) to 13 s (bands at 49 k-points) on 4 vCPUs (AMD EPYC), summing to 37 s.", "Together these used 6.1 vCPU-minutes."]}}